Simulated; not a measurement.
{"formula": "CrSb2S6", "space_group": "C2/m", "property": "plasma frequency and Fermi velocity", "method": {"name": "r²SCAN+rVV10", "program": "The DFT code and BoltzTraP2 26.3.1", "known_error": "In our tests on 28 metals, its plasma frequencies missed the measured ones by 13% in the median and were mostly too high, most of all in the magnets Fe and FeSn, at 1.7 and 2.6 times the measured."}, "notes": ["BoltzTraP2 interpolated the bands from 392 irreducible k-points. The sums over the Fermi surface are at 300 K, without spin–orbit coupling. The plasma frequency is Drude's, unscreened. All electrons are taken to have one mean free path λ, which isn't calculated. Correlations that make electrons heavier are left out.", "These are the figures of the magnetic order that is given, and can change much with that order.", "The remaining notes are on the crystal's structure and ground state.", "Without a U, r²SCAN+rVV10 can turn an insulating sulfide or selenide with moments into a metal, as r²SCAN did GaV₄S₈ in our tests, though most such metals had no gap in HSE06 either.", "r²SCAN+rVV10 can give a metal moments that are too large, or that the real one lacks, and can choose the wrong order."], "caution": "The crystal's structure or ground state is in some doubt; see the notes after the results.", "values": {"plasma_frequency_eV": 1.87, "rms_fermi_velocity_1e5_m_per_s": 3.47, "resistivity_times_mean_free_path_1e-16_ohm_m2": 51.7, "lowest_plasma_frequency_eV": 0.38, "highest_plasma_frequency_eV": 2.81, "resistivity_times_mean_free_path_along_best_axis_1e-16_ohm_m2": 24.0, "resistivity_times_mean_free_path_along_worst_axis_1e-16_ohm_m2": 948}, "structure": {"cell": {"a": 15.557, "b": 3.601, "c": 7.197, "beta": 103.2}, "sites": [["Cr", "2a", 0, 0, 0], ["Sb", "4i", 0.3394, 0, 0.6729], ["S", "4i", 0.1587, 0, 0.074], ["S", "4i", 0.1653, 0, 0.5889], ["S", "4i", 0.5033, 0, 0.7743]], "relaxed_in": "r²SCAN+rVV10", "starting_structure": "a calculated one from the Alexandria database"}, "ground_state": {"method": "r²SCAN+rVV10", "program": "dft", "energy_above_hull_meV_per_atom": 57, "magnetic_order": "antiferromagnetic", "kind_of_order_is_decided_in_this_method": false}, "notes_on_the_results": {"notes": ["The plasma frequency is 2.81 eV along b, 1.54 along c and 0.38 normal to the bc plane, with a root mean square of 1.87. On their own k-mesh, these sums have 0.24 states per eV and atom at the Fermi level.", "The resistivity times λ is 24.0 × 10⁻¹⁶ Ω m² along b, 64.9 along c and 948 normal to the bc plane, with a harmonic mean of 51.7.", "The remaining notes are on the crystal's structure and ground state.", "The magnetic order is undecided, since the lowest states are too close to rank with confidence."]}, "run_times": {"this_property": ["r²SCAN+rVV10 single point with band energies, 5 runs (18 atoms, 320 k-points, spin-polarised): from 47 s (bands at 59 k-points) to 2.2 min (bands at 320 k-points) on 16 vCPUs (AMD EPYC), summing to 7.0 min.", "BoltzTraP2, band interpolation and Boltzmann transport, 3 runs (18 atoms, 8 bands): from 2 s (59 irreducible k-points) to 4 s (392 irreducible k-points) on 4 vCPUs (AMD EPYC), summing to 9 s.", "Together these used 1.9 vCPU-hours."]}}